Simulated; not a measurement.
{"formula": "SrY2O4", "space_group": "Pnma", "property": "point defect", "of": {"defect": "Zr on Y's site", "site": ["Y", "4c", 0.0771, 0.25, 0.8895]}, "method": {"name": "HSE06 supercell at one k-point, with the atoms relaxed from where r²SCAN left them after a search in PBEsol, and corrected for its size, with r²SCAN's changes of energy in a larger supercell of 168 atoms", "program": "VASP 6.6.1, with our DFT code for the band gap and the permittivities, and pydefect 0.10.1 for the correction", "known_error": "Twenty donors' levels were 0.13 eV from measured ones on average, but the eight deeper than 0.1 eV were 0.3 off and the worst 1.2; those tests had no larger supercell and no relaxation in the hybrid."}, "notes": ["Only the nearest neighbours are listed, so longer bonds may be left out. An element's sites are numbered in the order in which the structure lists them.", "The remaining notes are on the crystal's structure and ground state.", "The gap in r²SCAN is typically 20 to 30% too narrow, by our tests."], "caution": "Some of these results are doubtful; see the notes after them.", "structure": {"cell": {"a": 10.072, "b": 3.409, "c": 11.92}, "sites": [["Sr", "4c", 0.2472, 0.25, 0.1496], ["Y", "4c", 0.0769, 0.25, 0.3879], ["Y", "4c", 0.0771, 0.25, 0.8895], ["O", "4c", 0.075, 0.25, 0.5773], ["O", "4c", 0.2886, 0.25, 0.8249], ["O", "4c", 0.3742, 0.25, 0.5199], ["O", "4c", 0.4853, 0.25, 0.2839]], "relaxed_in": "r²SCAN", "starting_structure": "a measured one from the Crystallography Open Database"}, "values": {"host_band_gap_eV": 5.34, "stable_charges": [1, 0], "further_charges_may_be_stable": true, "transition_levels": [{"charges": "+1/0", "above_valence_band_eV": null, "below_conduction_band_eV": null}]}, "ground_state": {"method": "r²SCAN", "program": "our DFT code", "energy_above_hull_meV_per_atom": 0, "magnetic_order": "none"}, "notes_on_the_results": {"notes": ["Charges from +1 to −1 were calculated, in a supercell of 84 atoms whose images lie 10.1 Å apart. There, at one mean-value k-point, away from Γ, VASP relaxed 34 defect structures with PBEsol, and then, with r²SCAN, the best at each charge that the defect held. A relaxation stops, often at its first step in the second functional, once it is predicted to gain under 4 meV more in the first or 8 meV in the second, and that gain is counted. One that runs out of steps may have up to 50 meV left. The size correction (after Kumagai and Oba) uses a static permittivity of 17 to 22 by axis. Each of two sites of Y had its own search through the charges. The numbers here are for the site Y2, on which the defect costs least in r²SCAN, to within 0.05 eV, at a charge of 0.", "VASP then relaxed the perfect cell and two of the defect's structures in HSE06, on the same lattice. The perfect cell's atoms moved by up to 0.02 Å, which gained 0.03 eV, and the defect's structures were given the same moves beforehand. The valence-band top is the perfect cell's highest level, moved by r²SCAN's step from its k-point to the true top. The gap of 5.34 eV is HSE06's by our DFT code on r²SCAN's structure, plus the 0.03 eV by which relaxing widened it at the cell's k-point.", "With r²SCAN, VASP also relaxed the states that are stable or nearly so in a larger supercell, of 168 atoms whose images lie 14.4 Å apart, and corrected them likewise. That changed their energies by −0.03 eV at +1 and 0.00 eV at 0. HSE06 wasn't run in that cell, and its energies at those charges are given the same changes.", "As the Fermi level rises through the gap, the defect's charge goes from +1 to 0. (+1/0) isn't settled: at a charge of 0, the study in r²SCAN, with self-interaction taken out, traps its electron, and the hybrid binds it less than that study does, and by under 0.6 eV if at all, starting from a structure from that study. It isn't known whether the defect can turn negative.", "Counting from the valence-band top, the study from r²SCAN's energies, in HSE06's gap of 5.31 eV on r²SCAN's structure, has (+1/0) at 4.78 eV. That study's energy at a charge of 0 isn't plain r²SCAN's, whose self-interaction tends to spread a carrier. The trapped electron's energy is taken from its orbital, as calculated in the same structure without that carrier.", "At a charge of +1, it has 6 O at 2.07 to 2.20 Å, where Y had 6 O at 2.21 to 2.36 Å.", "The defect's own relaxation in HSE06 gained 0.00 eV at +1. With self-interaction taken out, the study in r²SCAN traps an electron 0.53 eV from the conduction-band bottom, at a charge of 0. Methods can differ by half an eV or more on such a carrier, even on one structure.", "Where Zr has a partly filled d or f shell, its levels are less sure, since its starting structures and spins come from semilocal functionals, and a hybrid too can misplace such a shell. At a charge of −1 the extra electrons spread widely from each of the search's usual starting structures that settled in PBEsol, whose conduction band lies too low. So four distorted starting structures were relaxed again at a k-point where that band lies 0.69 eV higher. None gave a settled structure with those electrons localised in the gap. A DX centre isn't ruled out.", "The levels on the other site are only for information, and are from r²SCAN's energies in the first supercell, counted from HSE06's valence-band top. On Y1 it costs 0.28 eV more in mid-gap, and has (+1/0) at 4.48 eV.", "These further numbers aren't settled. A state at a charge of 0 isn't counted, since a carrier is bound less than in r²SCAN with its self-interaction taken out. If it is counted, then by HSE06's own states, at +1 and 0, (+1/0) lies 0.06 eV below the conduction-band bottom.", "No starting structure put a second electron into the first one's distortion, so a state with two may lie lower than any here, which would deepen its level or add one.", "HSE06 often makes so wide a gap too narrow, by a few tenths of an eV or, in the widest, by over 2 eV, so levels may lie further from one edge or both than is given, and one just inside the true gap may be missed."]}, "run_times": {"this_property": ["Our DFT code, r²SCAN single point (28 atoms, 24 k-points): 5 s on 16 vCPUs (AMD EPYC).", "Our DFT code, HSE06 single point with band energies (28 atoms, 12 k-points, bands at 5 k-points): 2.6 min on 16 vCPUs (AMD EPYC).", "Our DFT code, r²SCAN single point with band energies (28 atoms, 48 k-points, bands at 4 k-points): 25 s on 4 vCPUs (Intel Xeon 6975P-C).", "Our DFT code, r²SCAN DFPT Γ-point phonons, permittivity and Born charges with their ground state (28 atoms, 24 k-points, further k-points of its own for the field's response): 80 s on 16 vCPUs (AMD EPYC).", "pydefect, finite-size charge corrections, 48 runs: 2 to 5 s each on 4 vCPUs (Intel Xeon), summing to 1.8 min.", "Its runs, timed or not, include those on the perfect crystal, and the semilocal search for the defect's structures."]}}